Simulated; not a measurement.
{"formula": "LaTa3O9", "space_group": "Pnma", "property": "orbital make-up of the electronic states", "method": {"name": "r²SCAN, with Löwdin's projections of the states", "program": "our DFT code", "known_error": "In our tests on 61 crystals, our DFT code and VASP agreed within 0.05 eV on a centre and 1 point on a share nine times in ten, but another choice of orbitals often changes a share by 10 to 60% of itself, and typically moves a centre by 0.1 eV, or by 0.3 for an early metal's d and 0.7 for a metal's p."}, "notes": ["Our DFT code projects the states on free atoms' orbitals, made orthogonal by Löwdin's method, and our own script averages over energy, so counts and shares are approximate.", "A shell's centre is the mean energy of the middle 80% of its filled states, over all its element's atoms, and its marks are the means around their 10% and 90% points. Its count includes its share of the bonds, so a formally empty shell has one too.", "What a shell has below the lowest energy that is counted, as in the 2s bands of N, O and F, is left out, so its count can be short.", "Energies are from the valence-band top, and states are counted down to −12 eV. A shell may have gaps between its marks, so its centre is a mean and needn't be a level. Weight in a distant band can pull a mark far out, and the centre too.", "The shares of the highest filled and the lowest empty state are means over any states that are degenerate with them. Those within 0.3 eV can differ, since a flatter band nearby can outweigh that state.", "The rest of the states lies in shells that aren't named, such as most elements' outer s, or in no orbital, as between the atoms. Most metals' empty p shells aren't projected on, so their neighbours' counts and shares take in part of that weight.", "The d shell of La is wide enough to take in part of the neighbours' states, so its weight in the filled states can be too high.", "The f shell of La is empty in the free atom, so its count is mixed in from other states, and its weight in the filled states depends much on the projection.", "These states are calculated without spin–orbit coupling, which would split Ta 5d.", "The remaining notes are on the crystal's structure and ground state.", "In a wide-gap oxide of Ti, V, Nb, Ta, Mo or W, the gap in r²SCAN is typically 0 to 15% below the measured edge of absorption, by our tests."], "structure": {"cell": {"a": 6.589, "b": 7.685, "c": 12.527}, "sites": [["La", "4c", 0.0486, 0.25, 0.523], ["Ta", "4a", 0, 0, 0], ["Ta", "8d", 0.2188, 0.0022, 0.2836], ["O", "4c", 0.1919, 0.25, 0.3186], ["O", "4c", 0.2938, 0.25, 0.7958], ["O", "4c", 0.4364, 0.25, 0.5204], ["O", "8d", 0.0271, 0.0327, 0.1565], ["O", "8d", 0.0899, 0.017, 0.6657], ["O", "8d", 0.2166, 0.5278, 0.4568]], "relaxed_in": "r²SCAN", "starting_structure": "a measured one from the Crystallography Open Database"}, "values": {"filled_shells": {"La 5d": {"electrons_per_atom": 1.0, "centre_eV": -3.06, "lower_mark_eV": -5.1, "upper_mark_eV": -1.1}, "La 4f": {"electrons_per_atom": 0.2, "centre_eV": -2.04, "lower_mark_eV": -4.3, "upper_mark_eV": -0.7}, "Ta 5d": {"electrons_per_atom": 2.3, "centre_eV": -3.98, "lower_mark_eV": -5.5, "upper_mark_eV": -1.8}, "O 2p": {"electrons_per_atom": 4.9, "centre_eV": -2.55, "lower_mark_eV": -5.1, "upper_mark_eV": -0.7}}, "shares_within_0.3_eV_of_the_valence_band_top_percent": {"O 2p": 96, "Ta 5d": 1, "La 5d": 1, "the rest": 2}, "shares_within_0.3_eV_of_the_conduction_band_bottom_percent": {"Ta 5d": 90, "O 2p": 7, "La 4f": 1, "La 5d": 1, "the rest": 1}, "shares_of_the_highest_filled_state_percent": {"O 2p": 97, "Ta 5d": 1, "the rest": 1}, "shares_of_the_lowest_empty_state_percent": {"Ta 5d": 93, "O 2p": 5, "La 5d": 1, "the rest": 1}}, "ground_state": {"method": "r²SCAN", "program": "our DFT code", "energy_above_hull_meV_per_atom": 0, "magnetic_order": "none"}, "run_times": {"this_property": ["Our DFT code, r²SCAN single point with density of states (52 atoms, 48 k-points, 360-point k-mesh for the density of states): 2.1 min on 16 vCPUs (AMD EPYC)."]}}